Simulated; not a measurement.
{"formula": "NaYbP2S6", "space_group": "P-1", "property": "relaxed structure and ground state", "method": {"name": "LDA", "program": "dft", "in_general": "The crystal is relaxed with density functional theory in a plane-wave PAW code, using LDA, the local density approximation, with spin. DFT starts from a learned potential's guess (PET-MAD or PET-OMat) where that lies near the starting structure, and from the starting structure too where the guess goes far. A few collinear magnetic orders are tried wherever a moment survives, and the relaxation keeps the starting symmetry unless such an order lowers it. All this is at 0 K, for perfectly ordered crystals, without zero-point energy, spin–orbit coupling, a Hubbard U or long-range dispersion forces.", "caveats": ["The ground state's runs didn't search the filling of the open d or f shell, so a state of lower energy, perhaps with a gap, may have been missed.", "Its PAW files were made for PBE, and in tests two programs' LDA formation energies typically differed by 0.01 eV per atom, and by 0.02 in oxides."]}, "notes": ["Yb's 4f electrons are in the valence. Functionals often place such levels poorly, and we haven't tested LDA on them."], "values": {"volume_Å3_per_atom": 20.56, "density_g_per_cm3": 3.64, "formation_energy_eV_per_atom": -0.849, "band_gap_eV": 0.0, "magnetic_order": "ferromagnetic", "net_spin_moment_μB_per_formula_unit": 0.86, "largest_atomic_spin_moment_μB": 0.51}, "structure": {"cell": {"a": 6.727, "b": 6.932, "c": 8.833, "alpha": 88.15, "beta": 87.53, "gamma": 89.42}, "sites": [["Na", "2i", 0.0372, 0.1013, 0.2269], ["Yb", "2i", 0.4846, 0.6199, 0.2483], ["P", "2i", 0.1525, 0.5367, 0.5341], ["P", "2i", 0.4329, 0.8852, 0.9343], ["S", "2i", 0.1404, 0.5313, 0.7621], ["S", "2i", 0.1983, 0.7875, 0.0651], ["S", "2i", 0.2075, 0.7963, 0.4349], ["S", "2i", 0.3355, 0.3284, 0.4502], ["S", "2i", 0.3506, 0.321, 0.0632], ["S", "2i", 0.3709, 0.0105, 0.7333]], "relaxed_in": "LDA", "starting_structure": "a measured one from the Crystallography Open Database", "before_relaxation": {"space_group": "P-1", "cell": {"a": 6.824, "b": 7.037, "c": 9.107, "alpha": 87.17, "beta": 87.62, "gamma": 88.3}, "sites": [["Na", "2i", 0.0317, 0.1023, 0.2323], ["Yb", "2i", 0.4727, 0.6186, 0.2441], ["P", "2i", 0.15, 0.536, 0.5269], ["P", "2i", 0.4341, 0.8913, 0.9355], ["S", "2i", 0.153, 0.5268, 0.7489], ["S", "2i", 0.2023, 0.7959, 0.059], ["S", "2i", 0.2029, 0.7916, 0.4293], ["S", "2i", 0.3329, 0.3335, 0.4425], ["S", "2i", 0.3536, 0.3193, 0.0595], ["S", "2i", 0.3762, 0.0191, 0.7402]]}}, "measured": ["Measured at an unlisted temperature: a = 6.824 Å, b = 7.037 Å, c = 9.107 Å, α = 87.17°, β = 87.62° and γ = 88.30° (Goh et al., Journal of Solid State Chemistry 160, 195, 2001; COD 1526108). The relaxed volume is 5.7% smaller. In the measured cell, the relaxed fractional coordinates put every atom within 0.15 Å of its measured place."], "notes_on_the_results": {"notes": ["Relaxed NaYbP₂S₆: space group P-1, 20 atoms in the primitive cell, 20.56 Å³ per atom, 3.64 g/cm³", "Neighbours: Na has 8 S at 2.80 to 3.44 Å [1 more S at 4.08 Å]. Yb has 8 S at 2.72 to 3.01 Å. P1 and P2 have 3 S at 2.01 to 2.03 Å and 1 P at 2.22 to 2.23 Å. S1 and S6 have 1 P at 2.01 Å, 1 Yb at 2.72 to 2.76 Å and 1 Na at 2.80 to 2.86 Å. S2 has 1 P at 2.02 Å, 1 Yb at 2.79 Å and 2 Na at 2.82 and 3.16 Å. S3 has 1 P at 2.01 Å, 1 Yb at 2.74 Å and 2 Na at 3.01 and 3.44 Å. S4 has 1 P at 2.03 Å, 2 Yb at 2.82 and 3.01 Å and 1 Na at 3.32 Å. S5 has 1 P at 2.03 Å, 2 Yb at 2.86 and 2.94 Å and 1 Na at 2.92 Å. The shortest Yb–P distance is 3.31 Å and Na–P 3.52 Å.", "DFT ends in this structure both from the starting structure and from a learned potential's guess.", "Formation energy: −0.849 eV per atom, from bcc Na (space group Im-3m), fcc Yb (space group Fm-3m), black P (space group Cmce; measured enthalpies usually start from red P or else from white P, which lies higher) and orthorhombic S₈ (space group Fddd).", "Magnetism: undecided, since the lowest states are too close to rank with confidence. One has opposed spins and no net moment, and the results here are for another, which is ferromagnetic, with a net moment of 0.86 μB per formula unit (μ₀M = 0.049 T). The moments within atomic spheres, whose radii are about 0.4 of each atom's shortest bond and so grow with it, are Yb 0.51, S3 0.05 μB.", "This is the lowest state found from 17 collinear starts. On the structure relaxed from parallel spins, rougher runs with fewer k-points give the states these energies in meV per Yb, by the share of Yb–Yb pairs that are opposed: parallel, 0; none at 4.71 Å, none at 4.74 Å, all at 6.73 Å and none at 6.75 Å, +1.4; none at 4.71 Å, none at 4.74 Å, none at 6.73 Å and all at 6.75 Å, +4.2; none at 4.71 Å, none at 4.74 Å, all at 6.73 Å and all at 6.75 Å, +6.8; all at 4.71 Å, none at 4.74 Å, none at 6.73 Å and none at 6.75 Å, +7.7. With the full k-points, and relaxed only where that promised a gain, the best other state lies 1.5 meV per Yb higher. The list leaves out further states, from +7.5 up.", "Band gap (LDA): none, so it is a metal. The density of states at the Fermi level, averaged over about 0.1 eV, is 1.18 per eV per atom. Its spin polarisation is 76%, in favour of the minority spin. It is on the verge of being a half-metal, and isn't counted as one: the majority spin has a gap of 2.46 eV, with the Fermi level within 0.05 eV of its lower edge."]}, "run_times": {"this_calculation": ["LDA single point, 2 runs (20 atoms, 24 k-points, spin-polarised): 65 to 76 s each on 4 vCPUs (Intel Xeon).", "LDA single point, 23 runs: from 8 s (20 atoms, 80 k-points, light settings) to 12 min (40 atoms, 48 k-points, spin-polarised, light settings) on 16 vCPUs, summing to 38 min.", "LDA relaxation, 2 runs (20 atoms, spin-polarised): 2.3 min (36 k-points, 6 steps) and 3.4 min (96 k-points, 9 steps) on 16 vCPUs.", "LDA single point with band energies, 4 runs (20 atoms, 224 k-points, spin-polarised): from 86 s (bands at 67 k-points) to 2.0 min (bands at 304 k-points) on 16 vCPUs (AMD EPYC), summing to 6.8 min.", "Together these used 14 vCPU-hours."]}}